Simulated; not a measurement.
{"formula": "Ag3GaSe3", "space_group": "P2_1/c", "property": "relaxed structure and formation energy", "method": {"name": "r²SCAN", "program": "dft", "known_error": "On compounds other than oxides and halides in our tests, it missed measured formation enthalpies by 0.06 eV per atom and volumes by 1.6% on average. Its competing phases and elements may have used any of our builds. Put on one zero, their energies agreed within 0.13 meV per atom in nine of ten, but about one magnetic run in fifty ended in another state."}, "notes": ["A learned potential took the relaxation's first steps, and DFT finished it. No distortion of lower symmetry was looked for, except any that an order of spins or orbitals brings, so the crystal may be unstable against one.", "The hull is built from a list of measured and predicted phases of these elements, in the same method. Most of those were relaxed by a learned potential and then loosely by DFT, which in a few left the potential's cell as it was.", "In our tests the cohesive energies of 22 transition metals missed by 0.4 eV per atom on average, and a compound carries its elements' errors in proportion.", "A label such as Ag1 counts that element's sites, in the structure's order.", "The formation energy is relative to fcc Ag, α-Ga and trigonal Se.", "Our list of phases has no other structure of this formula, so none was compared.", "r²SCAN puts Cu's and Ag's filled d levels too high, so such a compound's gap is typically 0.6 to 1.1 eV too narrow, and can close."], "caution": "Some of these results are doubtful; see the notes after them.", "values": {"formation_energy_eV_per_atom": -0.273, "energy_above_hull_meV_per_atom": 98, "cohesive_energy_eV_per_atom": 2.99, "band_gap_eV": 0.52, "gap_is_direct": false, "least_direct_gap_eV": 0.66, "density_g_per_cm3": 6.45, "volume_Å3_per_atom": 23.18, "magnetic_order": "none", "dimensions_of_bonding": 3, "is_polar": false, "nearest_neighbours_Å": {"Ga–Se": 2.38, "Ag–Se": 2.58}, "neighbours": {"Ag1": "5 Se (4 at 2.75 to 2.87 and 1 at 3.51 Å) and 1 Ag at 3.22 Å [1 more Se at 4.09 Å]", "Ag2": "5 Se (3 at 2.64 to 2.73 and 2 at 3.54 to 3.62 Å), 3 Ag (1 at 2.90, 1 at 2.96 and 1 at 3.22 Å) and 1 Ga at 3.50 Å [2 more Se at 4.18 to 4.21 Å]", "Ag3": "4 Se at 2.58 to 2.94 Å and 2 Ag at 2.90 and 2.96 Å [AgSe₄, with angles of 90 to 147°]", "Ga": "4 Se at 2.38 to 2.48 Å [GaSe₄ tetrahedron, angles 100 to 130°]", "Se1": "2 Ga at 2.47 and 2.48 Å and 4 Ag (2 at 2.58 to 2.82 and 2 at 3.51 to 3.54 Å)", "Se2": "1 Ga at 2.39 Å and 5 Ag at 2.68 to 2.94 Å", "Se3": "1 Ga at 2.38 Å and 4 Ag at 2.64 to 2.90 Å"}, "shortest_distances_of_other_pairs_Å": {"Ga–Ga": 3.0, "Ag–Ga": 3.45}, "lowest_mixture_of_other_formulas": [{"formula": "Ag9GaSe6", "space_group": "P2_13", "share_of_atoms": 0.571, "formation_energy_eV_per_atom": -0.242, "structure_is_from": "the Materials Project"}, {"formula": "AgGaSe2", "space_group": "I-42d", "share_of_atoms": 0.429, "formation_energy_eV_per_atom": -0.542, "structure_is_from": "the Materials Project"}], "energy_above_that_mixture_meV_per_atom": 98}, "structure": {"cell": {"a": 7.096, "b": 7.611, "c": 12.257, "beta": 101.32}, "sites": [["Ag", "4e", 0.073, 0.1456, 0.1524], ["Ag", "4e", 0.3792, 0.6684, 0.3435], ["Ag", "4e", 0.3954, 0.1937, 0.9324], ["Ga", "4e", 0.1785, 0.5848, 0.0641], ["Se", "4e", 0.1378, 0.0649, 0.381], ["Se", "4e", 0.2303, 0.6134, 0.525], ["Se", "4e", 0.3609, 0.1063, 0.6986]], "relaxed_in": "r²SCAN", "before_relaxation": {"source": "a calculated one from the Alexandria database", "space_group": "P2_1/c", "cell": {"a": 7.117, "b": 7.704, "c": 12.39, "beta": 101.33}, "sites": [["Ag", "4e", 0.0714, 0.1499, 0.1524], ["Ag", "4e", 0.3798, 0.6683, 0.3427], ["Ag", "4e", 0.3958, 0.194, 0.9328], ["Ga", "4e", 0.1789, 0.5851, 0.064], ["Se", "4e", 0.1404, 0.0647, 0.3805], ["Se", "4e", 0.2284, 0.612, 0.5233], ["Se", "4e", 0.3592, 0.1089, 0.7]]}}, "notes_on_the_results": {"notes": ["With a gap as narrow as this crystal's, r²SCAN can put the wrong valley lowest, as it does in Ge.", "Through its 5 Se, Ag1 shares edges with 4 Ag and 2 Ga, and corners with 11 Ag (Ag–Se–Ag 84 to 160°) and 3 Ga. Through its 5 Se, Ag2 shares a face with 1 Ag, edges with 4 Ag and 1 Ga, and corners with 8 Ag (Ag–Se–Ag 93 to 145°) and 4 Ga. Through its 4 Se, Ag3 shares a face with 1 Ag, edges with 3 Ag, and corners with 7 Ag (Ag–Se–Ag 84 to 160°) and 5 Ga. Through its 4 Se, Ga shares edges with 3 Ag and 1 Ga, and corners with 12 Ag.", "No moments survive from a start with parallel spins.", "The band gap is indirect, from a point near k = (0.24, 0, 0.08) to Γ. At their nearest, the two edges' k-points lie 0.23 Å⁻¹ apart. The least direct gap lies at Γ. Here k is in the reciprocal axes of the conventional cell."]}, "run_times": {"relaxation_and_ground_state": ["The learned potential PET-MAD, first guess at the structure, which DFT may not use (28 atoms): 11 s on 4 vCPUs (AMD EPYC).", "r²SCAN single point, 3 runs (28 atoms): from 30 s (18 k-points, spin-polarised) to 57 s (96 k-points) on 16 vCPUs (Intel Xeon), summing to 2.0 min.", "r²SCAN relaxation (28 atoms, 36 k-points, 7 steps): 62 s on 16 vCPUs (Intel Xeon).", "r²SCAN single point with band energies, 3 runs (28 atoms, 36 k-points): from 26 s (bands at 10 k-points) to 2.4 min (bands at 96 k-points) on 16 vCPUs (Intel Xeon), summing to 3.6 min.", "Together these used 1.8 vCPU-hours."]}}